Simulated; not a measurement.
{"formula": "BaSr2(AsO4)2", "space_group": "R-3m", "property": "lattice thermal conductivity", "of": {"temperature_K": 300}, "method": {"name": "harmonic phonons by finite displacements in r²SCAN", "program": "Our DFT code for the forces and phonopy 4.13 for the interpolation, with our own scripts for the force constants and sums", "known_error": "In our tests of r²SCAN, 11 of 136 crystals with a measured structure had an imaginary mode, and in 7 crystals whose lowest mode was at 20i to 73i cm⁻¹, VASP's lay within 9 cm⁻¹ of it."}, "notes": ["Wavevectors q are in the reciprocal axes of the conventional cell.", "The remaining notes are on the crystal's structure and ground state.", "The gap in r²SCAN is typically 20 to 30% too narrow, by our tests."], "caution": "Some of these results are doubtful; see the notes after them.", "values": {"conductivity_W_per_m_K": null}, "structure": {"cell": {"a": 5.638, "c": 20.449}, "sites": [["Ba", "3a", 0, 0, 0], ["Sr", "6c", 0, 0, 0.2048], ["As", "6c", 0, 0, 0.4092], ["O", "6c", 0, 0, 0.3265], ["O", "18h", 0.1629, 0.8371, 0.5625]], "relaxed_in": "r²SCAN", "starting_structure": "a calculated one, made by putting other elements into a structure from the Materials Project or the Crystallography Open Database and relaxing it with the learned potential PET-OMat"}, "ground_state": {"method": "r²SCAN", "program": "our DFT code", "energy_above_hull_meV_per_atom": 10, "magnetic_order": "none"}, "notes_on_the_results": {"notes": ["No conductivity was calculated, since the Boltzmann equation needs every phonon to be real.", "There are imaginary modes at 2 of the 4 wavevectors that were calculated. The lowest calculated mode is 91i cm⁻¹ at q = (0, 0, 3/2). It has 100% of its kinetic energy on O, and moves the atoms mostly perpendicular to c. O moves furthest. So the crystal would distort at 0 K, unless zero-point motion prevents it. Heat can make such a structure stable, which harmonic phonons can't show."]}, "run_times": {"this_property": ["Our DFT code, r²SCAN single point, 13 runs (13 atoms, 4×4×4 k-mesh): 10 to 20 s each on 4 vCPUs (AMD EPYC), summing to 3.5 min.", "Our DFT code, r²SCAN single point, 32 runs (26 atoms, 32 k-points): 8 to 12 s each on 16 vCPUs (AMD EPYC), summing to 5.5 min.", "Our DFT code, r²SCAN DFPT permittivity and Born charges with their ground state (13 atoms, 4×4×4 k-mesh, further k-points of its own for the field's response): 13 s on 16 vCPUs (AMD EPYC).", "phonopy, phonon spectrum and thermal properties from given force constants (13 atoms): 3 s on 4 vCPUs (AMD EPYC).", "phonopy, phonon density of states from given force constants (13 atoms): 2 s on 4 vCPUs (AMD EPYC).", "Together these used 1.8 vCPU-hours."]}}